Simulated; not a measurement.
{"material": "AlN with Er on 25% of the cation sites, stress-free", "series": ["AlN with 12 X on cation sites, in a cell of 48 formula units, stress-free: the element X changes", "AlN with n Er on cation sites, in a cell of 48 formula units, stress-free: the number n changes"], "method": "Plane-wave PAW DFT in our DFT code, with static nuclei, in a neutral periodic cell of 48 formula units, Al36Er12N48. Structures were searched with the learned potential PET-MAD, which also proposed the steps, and relaxed on r²SCAN+rVV10's forces at the k-point (¼, ¼, ¼). Values in r²SCAN, PBEsol and LDA are each relaxed again in that functional, on its own lattice, and HSE06's are single points on the r²SCAN+rVV10 structures. Energies, gaps and charges are taken on four k-points that include Γ, after a search for lower electronic states, which also tries spin in the main method, and in the others if the gap is narrow. A gap is between the last filled and the first empty level there, a defect's included. The smooth cutoff is centred at 570 eV, or 510 eV in HSE06. The cell's size and c/a are free, and it keeps its hexagonal or cubic shape. The cations are in one fixed quasi-random arrangement. The 4f shell of Er is held in the core. Coordinations are Hoppe's effective ones, with their weighted bond lengths. The layered structure is the wurtzite's own cell, relaxed with each column's mean buckling held at zero, so it needn't be a minimum. Rock salt and zinc blende have a quasi-random arrangement of their own. Two cells' levels are lined up by the mean electrostatic potential at their N atoms. There is no vibrational, surface or interface energy.", "known_errors": ["The checks against measurements give mean differences, for r²SCAN+rVV10 unless another method is named. Our marks were set beforehand. A value's is in brackets, and changes between compositions or stresses have to be within 50% of their size, with 80% going the right way.", "The lattice constant a, against AlScN and GaScN films: 0.8% off on 13 values (mark 1%); the changes are 31% off; 9 of 9 go the right way. This met our marks.", "The ratio c/a, against AlScN, AlBN, GaScN and ZnMgO films: 0.9% off on 20 values (mark 1.5%); the changes are 33% off; 12 of 12 go the right way. This met our marks.", "The HSE06 gap, against AlScN, AlBN, AlYN and ZnMgO films: 12% off on 13 values (mark 10%); the changes are 39% off; 7 of 8 go the right way. This missed our marks.", "The dopant's share past which rock salt is lower than wurtzite, against where it first appears in films: 33% off on 4 values (mark 25%). This missed our marks. It's 49% against 35 to 40% in AlScN, 37% against 58% in ZnMgO, and 19% against 30% in AlCrN.", "Other dopants weren't checked, nor the effects of vacancies or strain.", "VASP's r²SCAN+rVV10 differs by 1% on 7 energies (of 339 meV per formula unit on average).", "In undoped crystals, on 33 energies (of 350 meV per formula unit on average), the differences from the RPA are 3% for r²SCAN+rVV10, 5% for r²SCAN, 9% for PBEsol, 6% for LDA and 4% for HSE06.", "A doped cell's stress-free phases are searched twice, the second time harder. So a lower form may remain.", "Another quasi-random arrangement of the dopants changed 36 energies between phases by 5% on average, and 27 meV per formula unit at most."], "energy_over_the_wurtzite_phase_meV_per_formula_unit": {"layered hexagonal (held flat)": {"r²SCAN+rVV10": 226.0, "r²SCAN": 234.7, "PBEsol": 182.8, "LDA": 182.4, "HSE06": 225.5, "methods_agree_on_the_sign": "yes"}, "rock salt": {"r²SCAN+rVV10": 339.7, "r²SCAN": 380.5, "PBEsol": 251.1, "LDA": 242.5, "HSE06": 350.5, "methods_agree_on_the_sign": "yes"}, "zinc blende": {"r²SCAN+rVV10": 111.5, "r²SCAN": 110.9, "PBEsol": 104.1, "LDA": 106.3, "HSE06": 116.8, "methods_agree_on_the_sign": "yes"}}, "lowest_of_these": {"r²SCAN+rVV10": "wurtzite", "r²SCAN": "wurtzite", "PBEsol": "wurtzite", "LDA": "wurtzite", "HSE06": "wurtzite"}, "changes": {"from": "AlN, stress-free", "the layered hexagonal (held flat) phase's energy over the wurtzite phase's, in meV per formula unit": {"r²SCAN+rVV10": 8.6, "r²SCAN": 7.3, "PBEsol": -1.9, "LDA": 1.2, "HSE06": 9.6, "methods_agree_on_the_sign": "too close to tell"}, "the rock salt phase's energy over the wurtzite phase's, in meV per formula unit": {"r²SCAN+rVV10": 38.8, "r²SCAN": 38.3, "PBEsol": 42.4, "LDA": 48.5, "HSE06": 60.1, "methods_agree_on_the_sign": "yes"}, "the zinc blende phase's energy over the wurtzite phase's, in meV per formula unit": {"r²SCAN+rVV10": 63.6, "r²SCAN": 62.6, "PBEsol": 59.6, "LDA": 61.2, "HSE06": 64.5, "methods_agree_on_the_sign": "yes"}, "the wurtzite phase's gap, in eV": {"r²SCAN+rVV10": -1.36, "r²SCAN": -1.33, "PBEsol": -1.12, "LDA": -1.38, "HSE06": -1.36, "methods_agree_on_the_sign": "yes"}, "the wurtzite phase's last filled and first empty levels, in eV": {"HSE06": [0.27, -1.09]}}, "phases": {"wurtzite": {"search": "PET-MAD relaxed 51 starts, of which 51 kept this phase, and r²SCAN+rVV10 refined 2.", "r²SCAN+rVV10": {"a_A": 3.274, "c_A": 5.107, "c_over_a": 1.56, "mean_u": 0.3896, "least_and_most_buckling_of_a_column_A": [0.21, 0.71], "volume_per_cation_site_A3": 23.7, "by_element": {"Al": {"coordination": 4.0, "bond_A": 1.912, "bader_charge_e": 2.49}, "Er": {"coordination": 4.0, "bond_A": 2.204, "bader_charge_e": 1.9}, "N": {"coordination": 3.6, "bond_A": 1.942, "bader_charge_e": -2.34}}}, "r²SCAN": {"a_A": 3.279, "c_A": 5.119}, "PBEsol": {"a_A": 3.281, "c_A": 5.103}, "LDA": {"a_A": 3.254, "c_A": 5.058}, "gap_eV": {"r²SCAN+rVV10": 3.53, "r²SCAN": 3.57, "PBEsol": 2.99, "LDA": 3.04, "HSE06": 4.27}}, "layered hexagonal (held flat)": {"r²SCAN+rVV10": {"a_A": 3.446, "c_A": 4.444, "c_over_a": 1.29, "mean_u": 0.5, "least_and_most_buckling_of_a_column_A": [0.0, 0.0], "volume_per_cation_site_A3": 22.85, "by_element": {"Al": {"coordination": 4.2, "bond_A": 1.963, "bader_charge_e": 2.5}, "Er": {"coordination": 4.8, "bond_A": 2.22, "bader_charge_e": 1.89}, "N": {"coordination": 4.0, "bond_A": 2.001, "bader_charge_e": -2.35}}}, "r²SCAN": {"a_A": 3.45, "c_A": 4.456}, "PBEsol": {"a_A": 3.456, "c_A": 4.426}, "LDA": {"a_A": 3.428, "c_A": 4.384}, "gap_eV": {"r²SCAN+rVV10": 2.08, "r²SCAN": 2.12, "PBEsol": 1.69, "LDA": 1.6, "HSE06": 2.79}, "last_filled_and_first_empty_levels'_shifts_from_the_wurtzite_phase_eV": {"HSE06": [1.15, -0.33]}}, "rock salt": {"search": "PET-MAD relaxed 67 starts, of which 67 kept this phase, and r²SCAN+rVV10 refined 8.", "r²SCAN+rVV10": {"a_A": 4.311, "volume_per_cation_site_A3": 20.03, "by_element": {"Al": {"coordination": 5.2, "bond_A": 2.044, "bader_charge_e": 2.51}, "Er": {"coordination": 5.8, "bond_A": 2.285, "bader_charge_e": 1.92}, "N": {"coordination": 5.0, "bond_A": 2.08, "bader_charge_e": -2.36}}}, "r²SCAN": {"a_A": 4.324}, "PBEsol": {"a_A": 4.302}, "LDA": {"a_A": 4.266}, "gap_eV": {"r²SCAN+rVV10": 2.45, "r²SCAN": 2.53, "PBEsol": 1.76, "LDA": 1.78, "HSE06": 3.16}, "last_filled_and_first_empty_levels'_shifts_from_the_wurtzite_phase_eV": {"HSE06": [0.73, -0.39]}}, "zinc blende": {"search": "PET-MAD relaxed 51 starts, of which 51 kept this phase, and r²SCAN+rVV10 refined 2.", "r²SCAN+rVV10": {"a_A": 4.568, "volume_per_cation_site_A3": 23.83, "by_element": {"Al": {"coordination": 4.0, "bond_A": 1.915, "bader_charge_e": 2.48}, "Er": {"coordination": 4.0, "bond_A": 2.192, "bader_charge_e": 1.87}, "N": {"coordination": 3.6, "bond_A": 1.944, "bader_charge_e": -2.33}}}, "r²SCAN": {"a_A": 4.576}, "PBEsol": {"a_A": 4.573}, "LDA": {"a_A": 4.535}, "gap_eV": {"r²SCAN+rVV10": 3.26, "r²SCAN": 3.3, "PBEsol": 2.78, "LDA": 2.79, "HSE06": 3.98}, "last_filled_and_first_empty_levels'_shifts_from_the_wurtzite_phase_eV": {"HSE06": [-0.1, -0.39]}}}, "r²SCAN+rVV10_structure_of_the_wurtzite_phase": {"cell_A": [[9.822, 0.0, 0.0], [0.0, 11.341, 0.0], [0.0, 0.0, 10.215]], "fractional_positions": {"Al": "0.9997 0.0064 0.9975; 0.1580 0.2530 0.0033; 0.9964 0.1616 0.2497; 0.1600 0.4117 0.2442; 0.9898 0.0028 0.5028; 0.1439 0.2561 0.4988; 0.9907 0.1705 0.7506; 0.1514 0.4156 0.7534; 0.9987 0.4991 0.9948; 0.0037 0.6738 0.2559; 0.1516 0.9231 0.2632; 0.9904 0.4977 0.5056; 0.1495 0.7556 0.5068; 0.9850 0.6629 0.7439; 0.1535 0.9200 0.7458; 0.3258 0.1771 0.2688; 0.5068 0.4064 0.2640; 0.5131 0.2469 0.4933; 0.3320 0.4940 0.0089; 0.5038 0.7479 0.9955; 0.5122 0.9242 0.2634; 0.5161 0.7512 0.5091; 0.5099 0.9097 0.7430; 0.8374 0.2466 0.9955; 0.6740 0.1576 0.2647; 0.6796 0.9955 0.5047; 0.8337 0.2495 0.5072; 0.6784 0.1621 0.7419; 0.8400 0.4169 0.7529; 0.6659 0.5028 0.9963; 0.8378 0.7465 0.9946; 0.8424 0.9195 0.2549; 0.6815 0.5029 0.5096; 0.8342 0.7507 0.5044; 0.6817 0.6718 0.7533; 0.8440 0.9139 0.7459", "Er": "0.1431 0.7518 0.9932; 0.3330 0.9971 0.0115; 0.5088 0.2575 0.0135; 0.3332 0.9935 0.4831; 0.3229 0.1646 0.7344; 0.5082 0.4154 0.7353; 0.3335 0.6735 0.2413; 0.3219 0.4935 0.4815; 0.3308 0.6733 0.7426; 0.6783 0.9918 0.9926; 0.8423 0.4116 0.2427; 0.6713 0.6729 0.2398", "N": "0.0001 0.0040 0.1890; 0.1575 0.2477 0.1934; 0.9916 0.1634 0.4387; 0.1284 0.4084 0.4264; 0.9962 0.0090 0.6888; 0.1335 0.2618 0.6839; 0.9988 0.1693 0.9402; 0.1623 0.4164 0.9449; 0.0240 0.5194 0.1788; 0.1507 0.7687 0.2069; 0.9945 0.6622 0.4449; 0.1349 0.9113 0.4451; 0.9973 0.5009 0.6927; 0.1343 0.7594 0.6962; 0.9712 0.6481 0.9254; 0.1504 0.9332 0.9284; 0.3306 0.0063 0.2399; 0.5040 0.2403 0.2316; 0.3239 0.1949 0.4571; 0.5276 0.4123 0.4531; 0.3326 0.9714 0.7003; 0.5214 0.2313 0.6778; 0.3191 0.1805 0.9500; 0.4988 0.4371 0.9463; 0.3361 0.4722 0.2065; 0.5018 0.7819 0.1762; 0.3321 0.6931 0.4698; 0.5309 0.9061 0.4450; 0.3080 0.4878 0.6915; 0.5292 0.7515 0.6908; 0.3409 0.6578 0.9726; 0.5011 0.8971 0.9233; 0.6735 0.9996 0.2109; 0.8309 0.2264 0.1833; 0.6772 0.1597 0.4498; 0.8322 0.4134 0.4588; 0.6776 0.9959 0.6962; 0.8333 0.2529 0.6932; 0.6851 0.1731 0.9247; 0.8338 0.4130 0.9499; 0.6489 0.4875 0.1808; 0.8579 0.7630 0.1818; 0.6733 0.6635 0.4548; 0.8368 0.9132 0.4437; 0.6953 0.5141 0.6958; 0.8351 0.7544 0.6893; 0.6708 0.6683 0.9498; 0.8622 0.9024 0.9313"}}, "run_times": ["one phase's search with PET-MAD, and its r²SCAN+rVV10 relaxations in our DFT code, 3 runs (96 atoms): 178 to 498 s each on 4 vCPUs (AMD EPYC).", "one phase's search with PET-MAD, and its r²SCAN+rVV10 relaxations in our DFT code, 3 runs (96 atoms): 154 to 458 s each on 8 vCPUs (AMD EPYC).", "one route's r²SCAN+rVV10 relaxations and elastic bands in our DFT code, with starts and steps from PET-MAD (96 atoms): 861 s on 4 vCPUs (AMD EPYC).", "r²SCAN+rVV10 single points in our DFT code, with a search for lower electronic states and Bader charges (96 atoms): 498 s on 8 vCPUs (AMD EPYC).", "the phases, bands and saddle relaxed again in r²SCAN, in our DFT code, with steps from PET-MAD (96 atoms): 645 s on 4 vCPUs (AMD EPYC).", "r²SCAN single points in our DFT code, with a search for lower electronic states (96 atoms): 212 s on 8 vCPUs (AMD EPYC).", "the phases, bands and saddle relaxed again in PBEsol, in our DFT code, with steps from PET-MAD (96 atoms): 501 s on 4 vCPUs (AMD EPYC).", "PBEsol single points in our DFT code, with a search for lower electronic states (96 atoms): 142 s on 8 vCPUs (AMD EPYC).", "the phases, bands and saddle relaxed again in LDA, in our DFT code, with steps from PET-MAD (96 atoms): 423 s on 4 vCPUs (AMD EPYC).", "LDA single points in our DFT code, with a search for lower electronic states (96 atoms): 99 s on 8 vCPUs (AMD EPYC).", "HSE06 single points in our DFT code, with a search for lower electronic states (96 atoms): 36 s on one H200."]}